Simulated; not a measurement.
{"fragment": "CH3CHC(O)CHCHCHC", "formula": "C7H7O", "face": "Ir(111)", "about": "Part of a network of reactions for the thermal atomic layer deposition of Ir on itself. The slab was cut from the crystal at rev-vdW-DF2's lattice (a = 3.859 Å), and is 11.1 Å thick, with its lowest 67% of atoms held. In rev-vdW-DF2's tests of this slab with Cl, CO and an adatom, a finer k-mesh than the energies' moved an energy of adsorption by up to 0.02 eV (1.0%), a wider cell (where the site was the same) by 0.05 eV (2.3%), and more held layers by 0.06 eV (2.9%), where the percentages are of those energies' mean size.", "method": "Plane-wave PAW DFT. rev-vdW-DF2 made the structures and vibrations, from starts that learned potentials proposed, and r²SCAN+rVV10, optB88-vdW and RPBE are single points on those structures. optB88-vdW is close kin to rev-vdW-DF2, so their agreement shows little, and RPBE has no dispersion, so it binds large fragments too weakly. A star marks what is adsorbed. Each fragment is alone in its cell on a clean face, where a film that grows is crowded and rough. Energies are electronic, with no zero-point energy unless they say so. The slab is Ir96, with its lowest 64 atoms held, in a cell of 1.03 nm² by 27.5 Å, with a dipole correction. Its k-mesh is 2×2 shifted for structures and 3×3 shifted for energies, which are extrapolated from a Gaussian smearing of 0.2 eV. Each energy had a search for lower electronic states. rev-vdW-DF2's also tested for a magnet, and the other methods have spin only where it found one. Free molecules and solids were relaxed in rev-vdW-DF2 too, in cells and meshes of their own, and each method has one cutoff for them and the slab. Atoms count as bonded within 1.22 times the sum of their covalent radii plus 0.1 Å, and hollows of different stacking aren't told apart. Wavenumbers are with the slab held still, so by the reduced mass the stretch of a bond to one of its atoms is too low, by up to about half where that atom is much the lighter.", "search": "The learned potential PET-MAD relaxed 112 starts, which were made by docking it at random sites. It then tried 96 changes to the lowest. Another learned potential relaxed 144 more starts. DFT relaxed 5 of the proposed structures.", "known_errors": ["Against 9 binding energies of H, O and small molecules on Ru, Rh and Ir, derived from measurements, the mean absolute error was 0.33 eV (29% of the mean size) in rev-vdW-DF2, 0.49 (43%) in r²SCAN+rVV10, 0.33 (29%) in optB88-vdW and 0.29 (25%) in RPBE. In rev-vdW-DF2, all of them were too strong. RPBE's error is mostly that of NH₃ and two alkanes, which it binds too weakly or not at all. In rev-vdW-DF2, 7 differences between them of over 0.2 eV (0.61 on average) were 25% off, and 100% had the right sign. So rev-vdW-DF2 missed our pass mark (0.2 eV and 25%, with differences under 50% off and 85% right in sign). Trends between faces are barely tested. No measured case had a halogen, a precursor or a large ligand, or was on Mo or a compound.", "A random 75 early fragments were searched again, about three times as hard and from another seed. In rev-vdW-DF2 that found a state over 0.1 eV lower (3% of a mean formation energy) in 6 of them, by at most 0.8 eV. The larger ones among them had had about 50 to 65 starts on PET-MAD, where later ones have 112."], "first_starts_that_became_something_else_on_PET-MAD": {"cyclo[C(O)CH(CH3)CCHCHCH]*": 3, "CH3CHCCHCHCHC* + O*": 1, "cyclo[C(CHCH3)CHCHCHCO]*": 1}, "formation_energy_eV": {"reaction": "7 CH4(g) + H2O(g) → CH3CHC(O)CHCHCHC* + 11.5 H2(g)", "rev-vdW-DF2": 5.95, "r²SCAN+rVV10": 6.4, "optB88-vdW": 6.04, "RPBE": 8.98, "range": "3.03 eV, 44% of their mean size (0.45 eV without RPBE)", "signs": "agree"}, "in_rev-vdW-DF2": {"bonded": "C to 3 Ir; C to 1 Ir (×4); O to 1 Ir", "bonds_to_the_slab_Å": {"C1–Ir(s)": [1.99, 2.02, 2.15], "C2–Ir(s)": [2.17], "C4–Ir(s)": [2.5], "C6–Ir(s)": [2.15], "O9–Ir(s)": [2.13], "C10–Ir(s)": [2.16]}, "own_bonds_Å": {"C1–C2": 1.44, "C2–C4": 1.45, "C4–C6": 1.46, "C6–C8": 1.47, "C8–O9": 1.31, "C8–C10": 1.48, "C10–C12": 1.52}, "bader_charge_e": -0.72, "bader_charges_e": {"C1": -0.38, "C2": -0.06, "C4": -0.05, "C6": -0.1, "C8": 0.69, "O9": -1.05, "C10": -0.08, "C12": 0.03}, "work_function_eV": {"clean": 5.75, "with_it": 4.73}, "d_band_centre_of_the_bonded_atoms_when_clean_eV": -2.13, "largest_move_of_a_slab_atom_Å": 0.17, "wavenumbers_cm-1": "91 99 172 216 238 249 286 300 313 368 432 451 466 511 518 611 651 685 819 846 863 885 917 959 1004 1028 1055 1117 1136 1178 1253 1307 1317 1337 1352 1401 1405 1421 2902 2956 2977 2999 3025 3037 3054", "poses_and_their_eV_above_it_on_the_structures_mesh": [["C to 3 Ir; C to 1 Ir (×4); O to 1 Ir", 0.0], ["C to 3 Ir; C to 1 Ir (×4); O to 1 Ir", 0.06], ["C to 3 Ir; C to 1 Ir (×2); O to 1 Ir", 0.07], ["C to 3 Ir; C to 1 Ir (×3); O to 1 Ir", 0.11]], "structure_Å": "C1 0.00 0.00 1.35; C2 -0.04 -1.16 2.21; H3 0.84 -1.43 2.81; C4 -1.20 -2.02 2.27; H5 -1.04 -3.03 2.65; C6 -2.57 -1.54 2.15; H7 -2.74 -0.51 2.47; C8 -3.76 -2.41 2.17; O9 -3.66 -3.71 2.13; C10 -5.09 -1.77 2.25; H11 -5.02 -0.73 2.59; C12 -6.14 -2.55 3.02; H13 -5.87 -2.60 4.09; H14 -6.23 -3.59 2.65; H15 -7.12 -2.07 2.93; Ir(s) 1.44 0.72 0.14; Ir(s) 0.08 -1.77 0.13; Ir(s) -1.32 0.77 0.09; Ir(s) -2.68 -1.61 0.00; Ir(s) -4.00 -4.07 0.06; Ir(s) -5.42 -1.65 0.12"}, "run_times": ["a search for a fragment's poses with the learned potential PET-MAD (111 atoms): 1,036 s on 16 vCPUs (AMD EPYC).", "relaxations with a learned potential, and not DFT (111 atoms): 22 s on one shared H100.", "rev-vdW-DF2 relaxation of a slab, 6 runs (96 to 111 atoms): 58 to 292 s each on 16 vCPUs (AMD EPYC).", "rev-vdW-DF2 single point on a slab, with a search for lower electronic states, 3 runs (96 to 111 atoms): 30 to 737 s each on 16 vCPUs (AMD EPYC).", "r²SCAN+rVV10 single point on a slab, with a search for lower electronic states, 2 runs (96 to 111 atoms): 206 to 356 s each on 16 vCPUs (AMD EPYC).", "optB88-vdW single point on a slab, with a search for lower electronic states, 2 runs (96 to 111 atoms): 52 to 115 s each on 16 vCPUs (AMD EPYC).", "RPBE single point on a slab, with a search for lower electronic states, 2 runs (96 to 111 atoms): 39 to 106 s each on 16 vCPUs (AMD EPYC).", "rev-vdW-DF2 force constants of an adsorbate by finite differences in the DFT code, 3 runs (111 atoms): 882 to 1,093 s each on 16 vCPUs (AMD EPYC)."]}